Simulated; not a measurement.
{"formula": "RbMgUTe3", "space_group": "P2_1/m", "property": "magnetic ground state among collinear orders", "method": {"name": "r²SCAN+rVV10", "program": "dft", "known_error": "On compounds of Ce, Yb and the actinides in our tests, it told rightly whether a magnet has a net moment or is an antiferromagnet in 29 of 41, and gave moments to 30 of 43 that have no magnetic order. Its competing phases and elements may have used any of our builds. Put on one zero, their energies agreed within 0.13 meV per atom in nine of ten, but about one magnetic run in fifty ended in another state."}, "notes": ["The moments are spins alone, and a site's is that within a sphere whose radius is about 0.4 of its atom's shortest bond.", "A label such as Te2 counts that element's sites, in the structure's order.", "A partly filled 5f shell has several states in r²SCAN, and a calculation can end in one that is up to 0.1 eV per atom above the lowest, with another gap and another ranking of the magnetic orders.", "The moments on uranium are the spins alone, without the orbital moment, which opposes the spin and is usually as large or larger. The real moments on uranium, and their order, may be quite different, or they may vanish.", "Spin–orbit coupling, which is left out, splits the 5f bands of uranium, and may change the band gap markedly."], "caution": "Some of these results are doubtful; see the notes after them.", "structure": {"cell": {"a": 9.802, "b": 4.6, "c": 10.634, "beta": 106.69}, "sites": [["Rb", "2e", 0.2097, 0.25, 0.2409], ["Mg", "2e", 0.0851, 0.25, 0.609], ["U", "2e", 0.6735, 0.25, 0.1356], ["Te", "2e", 0.1034, 0.25, 0.871], ["Te", "2e", 0.5339, 0.25, 0.8311], ["Te", "2e", 0.791, 0.25, 0.465]], "relaxed_in": "r²SCAN+rVV10", "starting_structure": "a calculated one from the Alexandria database"}, "values": {"magnetic_order": "ferromagnetic", "net_moment_μB_per_formula_unit": 3.0, "magnetisation_T": 0.15, "site_moments_μB": {"U": 2.8, "Te2": -0.05}}, "ground_state": {"method": "r²SCAN+rVV10", "program": "dft", "energy_above_hull_meV_per_atom": 30}, "notes_on_the_results": {"notes": ["By their coarse meshes of k-points, the list's energies can be several meV off.", "This is the lowest state found from ten collinear starts. The list's distances and energies, per U, are from rougher runs with fewer k-points, on the structure relaxed from parallel spins. With the two compared states relaxed and with the full k-points, the best other state lies 6.6 meV per U higher. The gap depends on the magnetic order: on the k-points of the final runs in r²SCAN+rVV10, an order with opposed spins at +6.6 meV per U has a gap about 0.3 eV wider than the given order's. The list leaves out further states, from +0.2 up.", "Its bands and formation energy have no values with spin–orbit coupling, since the further runs for that didn't find the crystal's gap again, even without the coupling.", "The sizes of their spin moments in μB with the coupling, and in brackets without it, are: U 2.65 (2.78), net 2.89 (3.00) per formula unit.", "In r²SCAN+rVV10, a gap as narrow as this crystal's is often half the real one, or less."]}}